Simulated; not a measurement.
{"pair": "Se–Rb", "atomic_numbers": [34, 37], "series": ["Short-range repulsion between Se and another atom", "Short-range repulsion between Rb and another atom"], "about": "The energy of two neutral atoms as they're pushed together, over that of the separate atoms in the same method. It sets how an ion scatters and slows in plasma etching, sputtering and implantation. Each value is that of the lowest electronic state found with the nuclei at rest. A real collision can be too fast to stay in that state, and can eject electrons, and in a solid the neighbours change the last few eV.", "method": "All-electron calculations in PySCF, spin-unrestricted, with scalar relativity (spin-free X2C), Gaussian nuclei, density fitting and no spin–orbit coupling. The basis is Dyall's uncontracted all-electron triple-zeta one, to which we added even-tempered diffuse functions, and d and f functions in its gaps. It has no counterpoise correction. Of the functionals, r²SCAN is the main one, and only ωB97M-V has a term for dispersion.", "search": "At each distance r²SCAN searched the spins and the numbers of filled σ, π, δ and φ orbitals, in the like double-zeta basis, with real orbitals and the symmetry C2v. It moved one electron at a time, tried the neighbouring distances' configurations and orbitals, and tried opposite spins on the two atoms. The other methods ranked up to twelve of its configurations within 2 eV of its lowest, in that basis. Its own lowest few and each of theirs were then run in the triple-zeta basis, where each method gives its lowest. They all start from r²SCAN's orbitals, so they can miss a state that it puts higher or lacks, as where Hartree–Fock would part the two spins further, or slide into another of the same symmetry. No solution's stability was tested, so one may be a saddle point, and too high. For each free atom, up to eight within 2 eV were run in every method. A d-block atom was also run from every high-spin filling of its s and d orbitals, and of their hybrids. Under about 100 eV, Hartree–Fock then made a like search of its own for the pair, and gives the lower of its two results. MP2 and CCSD(T) weren't run on that search's states.", "correlated_methods": "CCSD(T) is unrestricted MP2 in the triple-zeta basis, plus the difference between CCSD(T) and MP2 in the double-zeta one, without its highest empty orbitals. For the pair it's the lowest over the configurations that are lowest in r²SCAN, ωB97M-V or MP2. A run with an amplitude over 0.6 has broken down, and isn't counted, for the pair or for an atom. CCSD(T) also needs the same Hartree–Fock determinant in both bases. So under 100 eV it isn't given where a jump in the difference between their MP2 correlation energies suggests otherwise, as at about 0.2% of points. MP2 and CCSD(T) correlate the outer 25 of the 71 electrons, and are given only at distances where a gap still lies between those and the rest. In MP2 tests of four heavy pairs that freeze shallow shells, that raised the repulsion by up to 4% at 20 to 110 eV, and by up to 16% at a few eV.", "formulas": "ZBL, Kr–C and Molière aren't calculations of this pair. They're the general screened Coulomb formulas that simulators of sputtering and implantation use, with the last two on Firsov's screening length, as in SDTrimSP's manual (Mutzke et al., report IPP 2019-02).", "numerical_checks": "A sample of 89 pairs was searched again, about twice as widely. Atoms with open d shells are the hardest to search, and there is one such atom in 39 of those pairs, and two in 14. Of the sample's 1845 distances, the second search was over 0.05 eV lower at 5 (at worst by 0.08 eV, for Mg–La at 2.2 Å, or 4% of its energy of 2.11 eV), and the first at 4 (at worst by 0.12 eV, for Br–Zr at 2 Å, or 7.1% of its energy of -1.67 eV). At 24 test geometries of 12 pairs, a much finer grid, exact integrals on the same density, and dropping fewer nearly dependent functions each moved r²SCAN's repulsion by at most 0.004 eV, and at most 0.7%.", "lab_check": "This sort of pair hasn't been checked against measurements, which we have only for pairs of noble gases. Pairs of noble gases missed our check against 26 curves of 14 pairs, which were fitted to the scattering of fast beams between 1954 and 1974, and mostly come from one review (Leonas, Sov. Phys. Usp. 15, 266 (1973)). At the middles of those curves, from 0.4 to 78 eV, r²SCAN's closest approach is off by a mean 5.4% (the mark was 5%, the signed mean is +3.7% and the worst 13%), CCSD(T)'s by 5.4% and the ZBL formula's by 9.7%. In its changes between pairs, of a mean 0.61 Å, r²SCAN is off by 21% (the mark was a third), with the right sign in 219 of the 222 over 0.1 Å.", "free_atoms_in_r²SCAN": {"Se": {"spin": 2, "highest_filled_level_eV": -5.98}, "Rb": {"spin": 1, "highest_filled_level_eV": -2.49}}, "energies_eV": [{"distance_Å": 0.3, "r²SCAN": 8080.4, "LDA": 8060.5, "PBE0": 8075.4, "ωB97M-V": 8080.7, "Hartree–Fock": 8088.6, "ZBL": 8168.7, "Kr–C": 7999.2, "Molière": 8362.0}, {"distance_Å": 0.35, "r²SCAN": 5458.2, "LDA": 5441.6, "PBE0": 5455.9, "ωB97M-V": 5460.1, "Hartree–Fock": 5472.0, "MP2": 5465.6, "CCSD(T)": 5467.6, "ZBL": 5504.8, "Kr–C": 5405.3, "Molière": 5892.5}, {"distance_Å": 0.4, "r²SCAN": 3796.0, "LDA": 3781.7, "PBE0": 3793.6, "ωB97M-V": 3797.7, "Hartree–Fock": 3806.8, "MP2": 3803.7, "CCSD(T)": 3804.3, "ZBL": 3837.6, "Kr–C": 3768.8, "Molière": 4285.6}, {"distance_Å": 0.45, "r²SCAN": 2710.7, "LDA": 2698.7, "PBE0": 2708.4, "ωB97M-V": 2712.0, "Hartree–Fock": 2719.3, "MP2": 2716.4, "CCSD(T)": 2717.0, "ZBL": 2749.0, "Kr–C": 2694.8, "Molière": 3188.2}, {"distance_Å": 0.5, "r²SCAN": 2005.5, "LDA": 1995.4, "PBE0": 2003.8, "ωB97M-V": 2006.8, "Hartree–Fock": 2013.4, "MP2": 2010.7, "CCSD(T)": 2011.4, "ZBL": 2013.4, "Kr–C": 1967.6, "Molière": 2411.8}, {"distance_Å": 0.6, "r²SCAN": 1115.0, "LDA": 1108.0, "PBE0": 1114.2, "ωB97M-V": 1116.4, "Hartree–Fock": 1121.0, "MP2": 1118.2, "CCSD(T)": 1118.8, "ZBL": 1137.8, "Kr–C": 1103.3, "Molière": 1429.7}, {"distance_Å": 0.7, "r²SCAN": 630.1, "LDA": 625.0, "PBE0": 629.9, "ωB97M-V": 631.4, "Hartree–Fock": 635.2, "MP2": 631.7, "CCSD(T)": 632.4, "ZBL": 677.5, "Kr–C": 651.8, "Molière": 875.3}, {"distance_Å": 0.8, "r²SCAN": 383.4, "LDA": 379.3, "PBE0": 383.4, "ωB97M-V": 384.6, "Hartree–Fock": 388.3, "MP2": 384.4, "CCSD(T)": 385.2, "ZBL": 419.4, "Kr–C": 400.4, "Molière": 547.9}, {"distance_Å": 0.9, "r²SCAN": 247.2, "LDA": 243.7, "PBE0": 247.3, "ωB97M-V": 248.3, "Hartree–Fock": 252.1, "MP2": 248.0, "CCSD(T)": 248.8, "ZBL": 267.6, "Kr–C": 253.3, "Molière": 348.6}, {"distance_Å": 1.0, "r²SCAN": 164.7, "LDA": 161.6, "PBE0": 164.8, "ωB97M-V": 165.7, "Hartree–Fock": 169.6, "MP2": 165.4, "CCSD(T)": 166.3, "ZBL": 175.1, "Kr–C": 163.7, "Molière": 224.6}, {"distance_Å": 1.1, "r²SCAN": 111.0, "LDA": 108.1, "PBE0": 111.1, "ωB97M-V": 111.8, "Hartree–Fock": 115.3, "MP2": 111.4, "CCSD(T)": 112.1, "ZBL": 117.0, "Kr–C": 107.7, "Molière": 146.2}, {"distance_Å": 1.2, "r²SCAN": 74.77, "LDA": 72.18, "PBE0": 74.76, "ωB97M-V": 75.38, "Hartree–Fock": 78.63, "MP2": 75.06, "CCSD(T)": 75.71, "ZBL": 79.67, "Kr–C": 71.71, "Molière": 95.98}, {"distance_Å": 1.3, "r²SCAN": 50.38, "LDA": 48.12, "PBE0": 50.36, "ωB97M-V": 50.9, "Hartree–Fock": 53.83, "MP2": 50.62, "CCSD(T)": 51.18, "ZBL": 55.19, "Kr–C": 48.25, "Molière": 63.44}, {"distance_Å": 1.4, "r²SCAN": 34.08, "LDA": 32.11, "PBE0": 34.06, "ωB97M-V": 34.51, "Hartree–Fock": 37.15, "MP2": 34.29, "CCSD(T)": 34.77, "ZBL": 38.84, "Kr–C": 32.73, "Molière": 42.18}, {"distance_Å": 1.5, "r²SCAN": 23.25, "LDA": 21.51, "PBE0": 23.23, "ωB97M-V": 23.61, "Hartree–Fock": 26.01, "MP2": 23.45, "CCSD(T)": 23.84, "ZBL": 27.73, "Kr–C": 22.35, "Molière": 28.19}, {"distance_Å": 1.6, "r²SCAN": 15.98, "LDA": 14.47, "PBE0": 15.99, "ωB97M-V": 16.32, "Hartree–Fock": 18.55, "MP2": 16.23, "CCSD(T)": 16.56, "ZBL": 20.06, "Kr–C": 15.34, "Molière": 18.92}, {"distance_Å": 1.8, "r²SCAN": 6.952, "LDA": 5.816, "PBE0": 7.052, "ωB97M-V": 7.357, "Hartree–Fock": 9.7, "MP2": 7.358, "CCSD(T)": 7.691, "ZBL": 10.87, "Kr–C": 7.327, "Molière": 8.623}, {"distance_Å": 2.0, "r²SCAN": 2.24, "LDA": 1.339, "PBE0": 2.331, "ωB97M-V": 2.507, "Hartree–Fock": 4.504, "MP2": 2.607, "CCSD(T)": 2.821, "ZBL": 6.127, "Kr–C": 3.547, "Molière": 3.979}, {"distance_Å": 2.2, "r²SCAN": -0.262, "LDA": -0.952, "PBE0": -0.163, "ωB97M-V": -0.099, "Hartree–Fock": 1.581, "MP2": 0.053, "CCSD(T)": 0.191, "ZBL": 3.564, "Kr–C": 1.736, "Molière": 1.855}, {"distance_Å": 2.4, "r²SCAN": -1.546, "LDA": -2.064, "PBE0": -1.433, "ωB97M-V": -1.45, "Hartree–Fock": -0.01, "MP2": -1.272, "CCSD(T)": -1.184, "ZBL": 2.124, "Kr–C": 0.856, "Molière": 0.872}], "closest_approach": {"about": "The turning point of a head-on collision with that energy in the centre-of-mass frame, by interpolating each method's energies.", "values": [{"energy_eV": 1, "distance_Å": {"r²SCAN": 2.083, "LDA": 2.022, "PBE0": 2.09, "ωB97M-V": 2.1, "Hartree–Fock": 2.242, "MP2": 2.11, "CCSD(T)": 2.124, "ZBL": 2.704, "Kr–C": 2.356, "Molière": 2.363}, "formulas'_errors_in_%_of_r²SCAN's_distance": {"ZBL": 29.8, "Kr–C": 13.1, "Molière": 13.5}, "of_the_methods_but_Hartree–Fock": {"spread_in_%_of_r²SCAN's_distance": 4.9, "against_ZBL": "all stop the atoms closer together"}}, {"energy_eV": 3, "distance_Å": {"r²SCAN": 1.958, "LDA": 1.909, "PBE0": 1.963, "ωB97M-V": 1.973, "Hartree–Fock": 2.095, "MP2": 1.978, "CCSD(T)": 1.99, "ZBL": 2.266, "Kr–C": 2.047, "Molière": 2.074}, "formulas'_errors_in_%_of_r²SCAN's_distance": {"ZBL": 15.7, "Kr–C": 4.5, "Molière": 5.9}, "of_the_methods_but_Hartree–Fock": {"spread_in_%_of_r²SCAN's_distance": 4.1, "against_ZBL": "all stop the atoms closer together"}}, {"energy_eV": 10, "distance_Å": {"r²SCAN": 1.717, "LDA": 1.687, "PBE0": 1.719, "ωB97M-V": 1.727, "Hartree–Fock": 1.791, "MP2": 1.726, "CCSD(T)": 1.735, "ZBL": 1.828, "Kr–C": 1.715, "Molière": 1.762}, "formulas'_errors_in_%_of_r²SCAN's_distance": {"ZBL": 6.5, "Kr–C": -0.1, "Molière": 2.6}, "of_the_methods_but_Hartree–Fock": {"spread_in_%_of_r²SCAN's_distance": 2.8, "against_ZBL": "all stop the atoms closer together"}}, {"energy_eV": 30, "distance_Å": {"r²SCAN": 1.433, "LDA": 1.417, "PBE0": 1.433, "ωB97M-V": 1.437, "Hartree–Fock": 1.459, "MP2": 1.435, "CCSD(T)": 1.439, "ZBL": 1.476, "Kr–C": 1.423, "Molière": 1.484}, "formulas'_errors_in_%_of_r²SCAN's_distance": {"ZBL": 3.0, "Kr–C": -0.7, "Molière": 3.6}, "of_the_methods_but_Hartree–Fock": {"spread_in_%_of_r²SCAN's_distance": 1.5, "against_ZBL": "all stop the atoms closer together"}}, {"energy_eV": 100, "distance_Å": {"r²SCAN": 1.127, "LDA": 1.119, "PBE0": 1.127, "ωB97M-V": 1.128, "Hartree–Fock": 1.137, "MP2": 1.127, "CCSD(T)": 1.129, "ZBL": 1.14, "Kr–C": 1.118, "Molière": 1.19}, "formulas'_errors_in_%_of_r²SCAN's_distance": {"ZBL": 1.2, "Kr–C": -0.8, "Molière": 5.6}, "of_the_methods_but_Hartree–Fock": {"spread_in_%_of_r²SCAN's_distance": 0.9, "against_ZBL": "all stop the atoms closer together"}}, {"energy_eV": 300, "distance_Å": {"r²SCAN": 0.855, "LDA": 0.852, "PBE0": 0.855, "ωB97M-V": 0.856, "Hartree–Fock": 0.858, "MP2": 0.855, "CCSD(T)": 0.856, "ZBL": 0.874, "Kr–C": 0.862, "Molière": 0.934}, "formulas'_errors_in_%_of_r²SCAN's_distance": {"ZBL": 2.3, "Kr–C": 0.9, "Molière": 9.3}, "of_the_methods_but_Hartree–Fock": {"spread_in_%_of_r²SCAN's_distance": 0.5, "against_ZBL": "all stop the atoms closer together"}}, {"energy_eV": 1000, "distance_Å": {"r²SCAN": 0.619, "LDA": 0.618, "PBE0": 0.619, "ωB97M-V": 0.619, "Hartree–Fock": 0.62, "MP2": 0.619, "CCSD(T)": 0.619, "ZBL": 0.624, "Kr–C": 0.618, "Molière": 0.672}, "formulas'_errors_in_%_of_r²SCAN's_distance": {"ZBL": 0.9, "Kr–C": -0.1, "Molière": 8.7}, "of_the_methods_but_Hartree–Fock": {"spread_in_%_of_r²SCAN's_distance": 0.3, "against_ZBL": "all stop the atoms closer together"}}, {"energy_eV": 3000, "distance_Å": {"r²SCAN": 0.4344, "LDA": 0.4338, "PBE0": 0.4343, "ωB97M-V": 0.4345, "Hartree–Fock": 0.4349, "MP2": 0.4347, "CCSD(T)": 0.4347, "ZBL": 0.4365, "Kr–C": 0.4336, "Molière": 0.4607}, "formulas'_errors_in_%_of_r²SCAN's_distance": {"ZBL": 0.5, "Kr–C": -0.2, "Molière": 6.0}, "of_the_methods_but_Hartree–Fock": {"spread_in_%_of_r²SCAN's_distance": 0.2, "against_ZBL": "all stop the atoms closer together"}}]}, "momentum_transfer_cross_section": {"about": "The classical scattering integral of 1 − cos θ over the impact area, at that energy in the centre-of-mass frame, by our own quadrature. A calculated curve counts only where it's positive, so the pair's attraction is left out. The nuclear stopping is the energy that the moving atom loses to one at rest, integrated over the impact area, and so is that area times half its loss in a head-on collision. It's for the elements' mean masses, and leaves out electronic stopping.", "values": [{"energy_eV": 100, "area_Å²": {"r²SCAN": 4.67, "LDA": 4.6, "PBE0": 4.67, "ωB97M-V": 4.69, "Hartree–Fock": 4.77, "MP2": 4.68, "CCSD(T)": 4.69, "ZBL": 4.77, "Kr–C": 4.56, "Molière": 5.09}, "formulas'_errors_in_%_of_r²SCAN's_area": {"ZBL": 2.2, "Kr–C": -2.4, "Molière": 9.0}, "nuclear_stopping": {"Se on Rb": {"energy_in_the_laboratory_eV": 192, "eV_Å²": {"r²SCAN": 449.0, "ZBL": 458.0}}, "Rb on Se": {"energy_in_the_laboratory_eV": 208, "eV_Å²": {"r²SCAN": 486.0, "ZBL": 496.0}}}}, {"energy_eV": 300, "area_Å²": {"r²SCAN": 2.8, "LDA": 2.78, "PBE0": 2.8, "ωB97M-V": 2.81, "Hartree–Fock": 2.83, "MP2": 2.81, "CCSD(T)": 2.81, "ZBL": 2.88, "Kr–C": 2.8, "Molière": 3.24}, "formulas'_errors_in_%_of_r²SCAN's_area": {"ZBL": 2.7, "Kr–C": -0.1, "Molière": 15.7}, "nuclear_stopping": {"Se on Rb": {"energy_in_the_laboratory_eV": 577, "eV_Å²": {"r²SCAN": 807.0, "ZBL": 829.0}}, "Rb on Se": {"energy_in_the_laboratory_eV": 625, "eV_Å²": {"r²SCAN": 874.0, "ZBL": 897.0}}}}, {"energy_eV": 1000, "area_Å²": {"r²SCAN": 1.47, "LDA": 1.47, "PBE0": 1.47, "ωB97M-V": 1.47, "Hartree–Fock": 1.48, "MP2": 1.47, "CCSD(T)": 1.47, "ZBL": 1.53, "Kr–C": 1.49, "Molière": 1.77}, "formulas'_errors_in_%_of_r²SCAN's_area": {"ZBL": 3.7, "Kr–C": 1.6, "Molière": 20.5}, "nuclear_stopping": {"Se on Rb": {"energy_in_the_laboratory_eV": 1924, "eV_Å²": {"r²SCAN": 1410.0, "ZBL": 1470.0}}, "Rb on Se": {"energy_in_the_laboratory_eV": 2082, "eV_Å²": {"r²SCAN": 1530.0, "ZBL": 1590.0}}}}, {"energy_eV": 3000, "area_Å²": {"r²SCAN": 0.774, "LDA": 0.772, "PBE0": 0.773, "ωB97M-V": 0.774, "Hartree–Fock": 0.775, "MP2": 0.775, "CCSD(T)": 0.775, "ZBL": 0.78, "Kr–C": 0.768, "Molière": 0.893}, "formulas'_errors_in_%_of_r²SCAN's_area": {"ZBL": 0.8, "Kr–C": -0.7, "Molière": 15.5}, "nuclear_stopping": {"Se on Rb": {"energy_in_the_laboratory_eV": 5772, "eV_Å²": {"r²SCAN": 2230.0, "ZBL": 2250.0}}, "Rb on Se": {"energy_in_the_laboratory_eV": 6247, "eV_Å²": {"r²SCAN": 2410.0, "ZBL": 2430.0}}}}]}, "electronic_states": {"about": "In r²SCAN. The screening is the energy as a share of the bare nuclei's repulsion. The spin is the excess of electrons with one spin over those with the other, or 2S. Where S² is well over S(S + 1), the determinant mixes several spin states, and its spin needn't be the true ground state's. Other methods' spins are given where their lowest configuration's differs. A dipole is positive if the second atom's end is. The next configuration's energy is over the lowest's, and is given only where one that was run lies within 1 eV. It has to differ in its numbers of σ, π, δ or φ electrons, or of doubly filled orbitals.", "values": [{"distance_Å": 0.3, "screening": 0.134, "electrons": "28 σ, 31 π, 12 δ", "spin": 1, "S²": 0.75, "highest_filled_level_eV": -4.02, "dipole_D": 0.65, "starts_tried": 9}, {"distance_Å": 0.35, "screening": 0.105, "electrons": "28 σ, 31 π, 12 δ", "spin": 1, "S²": 0.75, "highest_filled_level_eV": -3.68, "dipole_D": -0.83, "starts_tried": 10}, {"distance_Å": 0.4, "screening": 0.0838, "electrons": "28 σ, 31 π, 12 δ", "spin": 3, "S²": 3.76, "highest_filled_level_eV": -2.9, "dipole_D": 0.35, "spin_in_other_methods": {"LDA": 1, "ωB97M-V": 1, "CCSD(T)": 1}, "next_configuration_eV": 0.06, "starts_tried": 16}, {"distance_Å": 0.45, "screening": 0.0673, "electrons": "28 σ, 31 π, 12 δ", "spin": 1, "S²": 0.75, "highest_filled_level_eV": -3.37, "dipole_D": 1.28, "starts_tried": 16}, {"distance_Å": 0.5, "screening": 0.0554, "electrons": "28 σ, 31 π, 12 δ", "spin": 1, "S²": 0.75, "highest_filled_level_eV": -4.14, "dipole_D": 1.1, "starts_tried": 15}, {"distance_Å": 0.6, "screening": 0.0369, "electrons": "30 σ, 31 π, 10 δ", "spin": 3, "S²": 3.76, "highest_filled_level_eV": -3.4, "dipole_D": 1.64, "next_configuration_eV": 0.63, "starts_tried": 17}, {"distance_Å": 0.7, "screening": 0.0243, "electrons": "30 σ, 32 π, 9 δ", "spin": 1, "S²": 0.75, "highest_filled_level_eV": -3.65, "dipole_D": 1.99, "next_configuration_eV": 0.68, "starts_tried": 17}, {"distance_Å": 0.8, "screening": 0.0169, "electrons": "30 σ, 32 π, 9 δ", "spin": 1, "S²": 0.75, "highest_filled_level_eV": -3.03, "dipole_D": 2.15, "starts_tried": 14}, {"distance_Å": 0.9, "screening": 0.0123, "electrons": "30 σ, 32 π, 9 δ", "spin": 1, "S²": 0.75, "highest_filled_level_eV": -2.47, "dipole_D": 2.25, "starts_tried": 14}, {"distance_Å": 1.0, "screening": 0.00909, "electrons": "30 σ, 32 π, 9 δ", "spin": 1, "S²": 0.75, "highest_filled_level_eV": -1.98, "dipole_D": 2.29, "next_configuration_eV": 0.47, "starts_tried": 10}, {"distance_Å": 1.1, "screening": 0.00674, "electrons": "31 σ, 32 π, 8 δ", "spin": 1, "S²": 0.75, "highest_filled_level_eV": -2.63, "dipole_D": 0.04, "next_configuration_eV": 0.14, "starts_tried": 8}, {"distance_Å": 1.2, "screening": 0.00495, "electrons": "31 σ, 32 π, 8 δ", "spin": 1, "S²": 0.75, "highest_filled_level_eV": -2.61, "dipole_D": 0.24, "next_configuration_eV": 0.65, "starts_tried": 8}, {"distance_Å": 1.3, "screening": 0.00362, "electrons": "31 σ, 32 π, 8 δ", "spin": 1, "S²": 0.75, "highest_filled_level_eV": -2.59, "dipole_D": 0.41, "starts_tried": 8}, {"distance_Å": 1.4, "screening": 0.00263, "electrons": "31 σ, 32 π, 8 δ", "spin": 1, "S²": 0.75, "highest_filled_level_eV": -2.58, "dipole_D": 0.42, "starts_tried": 8}, {"distance_Å": 1.5, "screening": 0.00193, "electrons": "31 σ, 32 π, 8 δ", "spin": 1, "S²": 0.75, "highest_filled_level_eV": -2.59, "dipole_D": 0.02, "starts_tried": 8}, {"distance_Å": 1.6, "screening": 0.00141, "electrons": "31 σ, 32 π, 8 δ", "spin": 1, "S²": 0.75, "highest_filled_level_eV": -2.44, "dipole_D": -1.18, "starts_tried": 8}, {"distance_Å": 1.8, "screening": 0.000691, "electrons": "31 σ, 32 π, 8 δ", "spin": 1, "S²": 0.75, "highest_filled_level_eV": -2.88, "dipole_D": 3.14, "starts_tried": 6}, {"distance_Å": 2.0, "screening": 0.000247, "electrons": "31 σ, 32 π, 8 δ", "spin": 1, "S²": 0.75, "highest_filled_level_eV": -3.74, "dipole_D": 5.54, "starts_tried": 6}, {"distance_Å": 2.2, "screening": -3.18e-05, "electrons": "31 σ, 32 π, 8 δ", "spin": 1, "S²": 0.76, "highest_filled_level_eV": -4.54, "dipole_D": 6.88, "starts_tried": 6}, {"distance_Å": 2.4, "screening": -0.000205, "electrons": "31 σ, 32 π, 8 δ", "spin": 1, "S²": 0.76, "highest_filled_level_eV": -4.31, "dipole_D": 7.89, "next_configuration_eV": 0.66, "starts_tried": 7}]}, "convergence_with_the_basis": [{"distance_Å": 0.45, "r²SCAN_eV": {"double_zeta": 2733.5, "triple_zeta": 2710.7, "quadruple_zeta": 2708.8}, "triple_over_quadruple_in_%": 0.1}, {"distance_Å": 0.9, "r²SCAN_eV": {"double_zeta": 248.4, "triple_zeta": 247.2, "quadruple_zeta": 246.4}, "triple_over_quadruple_in_%": 0.3}, {"distance_Å": 1.4, "r²SCAN_eV": {"double_zeta": 34.29, "triple_zeta": 34.08, "quadruple_zeta": 33.99}, "triple_over_quadruple_in_%": 0.3}, {"distance_Å": 2.0, "r²SCAN_eV": {"double_zeta": 2.231, "triple_zeta": 2.24, "quadruple_zeta": 2.217}, "triple_over_quadruple_in_%": 1.1}], "against_VASP": {"about": "How close VASP's PAW files can come. These are other runs than those above: r²SCAN without spin and with Fermi smearing of 0.3 eV, for the pair and its atoms, so that both codes treat spin and occupations alike. The values are free energies. VASP had its PBE-made files, a cubic box of 11 Å and the stated cutoff. Its error is against PySCF with all electrons, and includes those of its frozen cores, its overlapping spheres, its cutoff and its box, and that of PySCF's basis. The box's reached 3.5% in tests with Cs, at 3 eV. VASP's error is given as a percentage only where the all-electron repulsion is over 3 eV. A null is a run that didn't converge or finish, as VASP's may not where its spheres overlap far.", "values": [{"distance_Å": 1.0, "all_electrons_eV": 164.4, "VASP_eV": {"Se and Rb_pv at 400 eV": 89.05, "Se and Rb_sv at 400 eV": 134.1, "Se_sv_GW and Rb_sv_GW at 900 eV": 210.6}, "error_in_%": {"Se and Rb_pv at 400 eV": -45.8, "Se and Rb_sv at 400 eV": -18.4, "Se_sv_GW and Rb_sv_GW at 900 eV": 28.1}}, {"distance_Å": 1.1, "all_electrons_eV": 110.6, "VASP_eV": {"Se and Rb_pv at 400 eV": 62.92, "Se and Rb_sv at 400 eV": 94.98, "Se_sv_GW and Rb_sv_GW at 900 eV": 131.2}, "error_in_%": {"Se and Rb_pv at 400 eV": -43.1, "Se and Rb_sv at 400 eV": -14.1, "Se_sv_GW and Rb_sv_GW at 900 eV": 18.6}}, {"distance_Å": 1.2, "all_electrons_eV": 74.52, "VASP_eV": {"Se and Rb_pv at 400 eV": 45.06, "Se and Rb_sv at 400 eV": 67.31, "Se_sv_GW and Rb_sv_GW at 900 eV": 81.88}, "error_in_%": {"Se and Rb_pv at 400 eV": -39.5, "Se and Rb_sv at 400 eV": -9.7, "Se_sv_GW and Rb_sv_GW at 900 eV": 9.9}}, {"distance_Å": 1.3, "all_electrons_eV": 50.17, "VASP_eV": {"Se and Rb_pv at 400 eV": 32.87, "Se and Rb_sv at 400 eV": 47.53, "Se_sv_GW and Rb_sv_GW at 900 eV": 52.39}, "error_in_%": {"Se and Rb_pv at 400 eV": -34.5, "Se and Rb_sv at 400 eV": -5.3, "Se_sv_GW and Rb_sv_GW at 900 eV": 4.4}}, {"distance_Å": 1.4, "all_electrons_eV": 33.88, "VASP_eV": {"Se and Rb_pv at 400 eV": 24.48, "Se and Rb_sv at 400 eV": 33.36, "Se_sv_GW and Rb_sv_GW at 900 eV": 34.5}, "error_in_%": {"Se and Rb_pv at 400 eV": -27.7, "Se and Rb_sv at 400 eV": -1.5, "Se_sv_GW and Rb_sv_GW at 900 eV": 1.8}}, {"distance_Å": 1.5, "all_electrons_eV": 23.03, "VASP_eV": {"Se and Rb_pv at 400 eV": 18.54, "Se and Rb_sv at 400 eV": 23.32, "Se_sv_GW and Rb_sv_GW at 900 eV": 23.24}, "error_in_%": {"Se and Rb_pv at 400 eV": -19.5, "Se and Rb_sv at 400 eV": 1.2, "Se_sv_GW and Rb_sv_GW at 900 eV": 0.9}}, {"distance_Å": 1.6, "all_electrons_eV": 15.72, "VASP_eV": {"Se and Rb_pv at 400 eV": 14.1, "Se and Rb_sv at 400 eV": 16.2, "Se_sv_GW and Rb_sv_GW at 900 eV": 15.83}, "error_in_%": {"Se and Rb_pv at 400 eV": -10.3, "Se and Rb_sv at 400 eV": 3.0, "Se_sv_GW and Rb_sv_GW at 900 eV": 0.7}}, {"distance_Å": 1.8, "all_electrons_eV": 6.863, "VASP_eV": {"Se and Rb_pv at 400 eV": 7.392, "Se and Rb_sv at 400 eV": 7.222, "Se_sv_GW and Rb_sv_GW at 900 eV": 6.938}, "error_in_%": {"Se and Rb_pv at 400 eV": 7.7, "Se and Rb_sv at 400 eV": 5.2, "Se_sv_GW and Rb_sv_GW at 900 eV": 1.1}}, {"distance_Å": 2.0, "all_electrons_eV": 2.207, "VASP_eV": {"Se and Rb_pv at 400 eV": 2.9, "Se and Rb_sv at 400 eV": 2.404, "Se_sv_GW and Rb_sv_GW at 900 eV": 2.271}}, {"distance_Å": 2.2, "all_electrons_eV": -0.266, "VASP_eV": {"Se and Rb_pv at 400 eV": 0.206, "Se and Rb_sv at 400 eV": -0.139, "Se_sv_GW and Rb_sv_GW at 900 eV": -0.198}}]}, "run_times": ["a free atom's levels in PySCF, in r²SCAN and then Hartree–Fock, to choose its frozen core, 2 runs (1 atoms): 5 to 7 s each on 16 vCPUs (AMD EPYC).", "all-electron runs of a free atom in PySCF: a search of its configurations in r²SCAN, and then LDA, PBE0, ωB97M-V, Hartree–Fock, MP2 and CCSD(T), 2 runs (1 atoms): 25 to 30 s each on 16 vCPUs (AMD EPYC).", "all-electron runs of the pair at each distance in PySCF: a search of its configurations in r²SCAN, and then LDA, PBE0, ωB97M-V, Hartree–Fock, MP2 and CCSD(T) (2 atoms): 2,365 s on 32 vCPUs (AMD EPYC).", "a search of the pair's configurations, in all-electron Hartree–Fock in PySCF (2 atoms): 1,048 s on 16 vCPUs (Intel Xeon).", "all-electron r²SCAN single points without spin in PySCF, of the pair and its atoms (2 atoms): 120 s on 16 vCPUs (AMD EPYC)."]}